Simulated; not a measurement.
{"formula": "C10H17Cl4N3V", "space_group": "P-1", "property": "orbital make-up of the electronic states", "method": {"name": "r²SCAN+rVV10, with Löwdin's projections of the states", "program": "our DFT code", "known_error": "In our tests on 61 crystals, our DFT code and VASP agreed within 0.05 eV on a centre and 1 point on a share nine times in ten, but another choice of orbitals often changes a share by 10 to 60% of itself, and typically moves a centre by 0.1 eV, or by 0.3 for an early metal's d and 0.7 for a metal's p."}, "notes": ["Our DFT code projects the states on free atoms' orbitals, made orthogonal by Löwdin's method, and our own script averages over energy, so counts and shares are approximate.", "A shell's centre is the mean energy of the middle 80% of its filled states, over all its element's atoms, and its marks are the means around their 10% and 90% points. Its count includes its share of the bonds, so a formally empty shell has one too.", "What a shell has below the lowest energy that is counted, as in the 2s bands of N, O and F, is left out, so its count can be short.", "Energies are from the valence-band top, and states are counted down to −12 eV. A shell may have gaps between its marks, so its centre is a mean and needn't be a level. Weight in a distant band can pull a mark far out, and the centre too.", "The shares of the highest filled and the lowest empty state are means over any states that are degenerate with them. Those within 0.3 eV can differ, since a flatter band nearby can outweigh that state.", "The rest of the states lies in shells that aren't named, such as most elements' outer s, or in no orbital, as between the atoms. Most metals' empty p shells aren't projected on, so their neighbours' counts and shares take in part of that weight.", "The remaining notes are on the crystal's structure and ground state.", "Without a U, the gap in r²SCAN+rVV10 of a compound with moments on an open d shell can be several times too narrow.", "r²SCAN+rVV10 can choose the wrong magnetic order, or give one to a crystal that really has none."], "structure": {"cell": {"a": 9.721, "b": 10.249, "c": 10.122, "alpha": 110.19, "beta": 98.95, "gamma": 118.17}, "sites": [["N", "2i", 0.052, 0.294, 0.2308], ["N", "2i", 0.1131, 0.6113, 0.2598], ["N", "2i", 0.3819, 0.3806, 0.2273], ["H", "2i", 0.0231, 0.3086, 0.6319], ["H", "2i", 0.0374, 0.4854, 0.6243], ["H", "2i", 0.0128, 0.5398, 0.1578], ["H", "2i", 0.1372, 0.1131, 0.6257], ["H", "2i", 0.1522, 0.7193, 0.491], ["H", "2i", 0.1589, 0.8348, 0.2591], ["H", "2i", 0.181, 0.1242, 0.0853], ["H", "2i", 0.2982, 0.2257, -0.0072], ["H", "2i", 0.2694, 0.7567, 0.1748], ["H", "2i", 0.3337, 0.858, 0.3773], ["H", "2i", 0.3866, 0.1677, 0.1105], ["H", "2i", 0.3704, 0.5439, 0.761], ["H", "2i", 0.4014, 0.3696, 0.3238], ["H", "2i", 0.39, 0.3781, 0.6586], ["H", "2i", 0.4231, 0.1677, 0.688], ["H", "2i", 0.4873, 0.0133, 0.8027], ["H", "2i", 0.4653, 0.4767, 0.8617], ["V", "2i", 0.2159, 0.4631, 0.2412], ["C", "2i", 0.0419, 0.9226, 0.6933], ["C", "2i", 0.0465, 0.6352, 0.3811], ["C", "2i", 0.0719, 0.8299, 0.7554], ["C", "2i", 0.1666, 0.0449, 0.6724], ["C", "2i", 0.2393, 0.8735, 0.7991], ["C", "2i", 0.2261, 0.7759, 0.2682], ["C", "2i", 0.307, 0.2135, 0.0958], ["C", "2i", 0.3268, 0.0761, 0.7091], ["C", "2i", 0.3634, 0.9903, 0.7727], ["C", "2i", 0.4501, 0.4966, 0.7628], ["Cl", "2i", 0.1602, 0.1238, 0.3616], ["Cl", "2i", 0.2003, 0.446, 0.0045], ["Cl", "2i", 0.2881, 0.7753, 0.888], ["Cl", "2i", 0.4041, 0.6591, 0.491]], "relaxed_in": "r²SCAN+rVV10", "starting_structure": "a measured one from the Crystallography Open Database"}, "values": {"filled_shells": {"N 2p": {"electrons_per_atom": 3.6, "centre_eV": -5.18, "lower_mark_eV": -8.5, "upper_mark_eV": -2.0}, "H 1s": {"electrons_per_atom": 0.6, "centre_eV": -5.98, "lower_mark_eV": -10.0, "upper_mark_eV": -3.7}, "V 3d": {"electrons_per_atom": 3.4, "centre_eV": -2.46, "lower_mark_eV": -6.1, "upper_mark_eV": 0.0}, "C 2p": {"electrons_per_atom": 2.8, "centre_eV": -5.9, "lower_mark_eV": -9.3, "upper_mark_eV": -2.6}, "Cl 3p": {"electrons_per_atom": 5.3, "centre_eV": -3.51, "lower_mark_eV": -6.3, "upper_mark_eV": -2.3}}, "shares_within_0.3_eV_of_the_valence_band_top_percent": {"V 3d": 82, "Cl 3p": 15, "H 1s": 1, "C 2p": 1, "N 2p": 1, "the rest": 1}, "shares_within_0.3_eV_of_the_conduction_band_bottom_percent": {"V 3d": 47, "C 2p": 32, "N 2p": 11, "Cl 3p": 6, "H 1s": 1, "the rest": 3}, "shares_of_the_highest_filled_state_percent": {"V 3d": 82, "Cl 3p": 15, "H 1s": 1, "C 2p": 1, "N 2p": 1, "the rest": 1}, "shares_of_the_lowest_empty_state_percent": {"V 3d": 47, "C 2p": 32, "N 2p": 11, "Cl 3p": 6, "H 1s": 1, "the rest": 4}}, "ground_state": {"method": "r²SCAN+rVV10", "program": "our DFT code", "energy_above_hull_meV_per_atom": 219, "magnetic_order": "antiferromagnetic"}, "run_times": {"this_property": ["Our DFT code, r²SCAN+rVV10 single point with density of states (70 atoms, 48 k-points, 7×7×7 k-mesh for the density of states, spin-polarised): 35 min on 16 vCPUs (Intel Xeon)."]}}